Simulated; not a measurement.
{"formula": "C11H6Li2N6O", "space_group": "Ima2", "property": "Bader charges", "method": {"name": "r²SCAN+rVV10, with Bader's analysis of the density", "program": "our DFT code", "known_error": "In our tests on over 100 crystals, our DFT code's and VASP's mean charges of an element differed by 0.01 e in the median, and by about 0.3 e at most, in perchlorates, where our DFT code's match a calculation with all the electrons."}, "notes": ["Sites are numbered by element in the order of the structure's list, and are given only where an element's atoms differ by 0.05 e or more.", "A Bader charge is not an oxidation state: in a salt it's usually smaller, and in an alloy it also counts how the atoms share the space.", "Our own script averages the atoms' charges, and gives any maximum of the density on a bond between two like atoms of a non-metal or metalloid to those atoms.", "The remaining notes are on the crystal's structure and ground state.", "The gap in r²SCAN+rVV10 is typically 20 to 30% too narrow, by our tests."], "values": {"mean_charges_e": {"Li": 0.91, "C": 0.66, "O": -1.27, "N": -1.38, "H": 0.07}, "charges_of_unlike_sites_e": {"C1": 0.97, "C2": -0.07, "C3": 0.97, "C4": 0.97, "C5": -0.08, "C6": 0.36, "C7": 0.34, "C8": 0.96, "C9": 0.95}, "mean_basin_volumes_Å3": {"Li": 3.2, "C": 10.3, "O": 17.6, "N": 22.8, "H": 6.7}}, "structure": {"cell": {"a": 7.938, "b": 11.326, "c": 14.631}, "sites": [["Li", "4b", 0.25, 0.1838, 0], ["Li", "4b", 0.25, 0.2161, 0.3062], ["C", "4b", 0.25, 0.0291, 0.8247], ["C", "4b", 0.25, 0.0209, 0.7225], ["C", "4b", 0.25, 0.5244, 0.9147], ["C", "4b", 0.25, 0.5353, 0.63], ["C", "4b", 0.25, 0.5847, 0.3754], ["C", "4b", 0.25, 0.6364, 0.6845], ["C", "4b", 0.25, 0.6293, 0.9653], ["C", "8c", 0.0977, 0.6827, 0.7156], ["C", "8c", 0.097, 0.6834, 0.9873], ["O", "4b", 0.25, 0.1244, 0.8652], ["N", "4b", 0.25, 0.0483, 0.0844], ["N", "4b", 0.25, 0.0624, 0.3727], ["N", "8c", 0.0292, 0.221, 0.2415], ["N", "8c", 0.0309, 0.2283, 0.5036], ["H", "4b", 0.25, 0.1066, 0.6893], ["H", "4b", 0.25, 0.5705, 0.4488], ["H", "8c", 0.14, 0.6368, 0.3551], ["H", "8c", 0.1407, 0.5308, 0.2007]], "relaxed_in": "r²SCAN+rVV10", "starting_structure": "a calculated one from the Materials Cloud three-dimensional crystals database, as copied in the data set Massive Atomic Diversity"}, "ground_state": {"method": "r²SCAN+rVV10", "program": "our DFT code", "energy_above_hull_meV_per_atom": 317, "magnetic_order": "none"}, "notes_on_the_results": {"notes": ["The basins leave out 4% of the cell, where the density is under 0.001 electrons per bohr³."]}, "run_times": {"this_property": ["Our DFT code, r²SCAN+rVV10 single point with Bader charges (52 atoms, 72 k-points): 38 s on 16 vCPUs (AMD EPYC)."]}}